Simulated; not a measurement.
{"formula": "CsCaVO4", "space_group": "P2_1/m", "property": "elastic stiffness", "method": {"name": "r²SCAN, from the stresses under strains of about 1% with the atoms relaxed, at 0 K", "program": "dft", "known_error": "In our tests of r²SCAN on semiconductors and insulators without moments, the bulk modulus was typically 6% from the measured one (167 crystals), and the shear modulus 4%, mostly too high (57)."}, "notes": ["The constants are the independent ones, in Voigt's notation, with x along a and y in the plane of a and b.", "The remaining notes are on the crystal's structure and ground state.", "In a chromate or an alkali metal's vanadate, the gap in r²SCAN can be too wide, as four were by 15 to 23% in our tests."], "structure": {"cell": {"a": 5.83, "b": 5.948, "c": 7.917, "beta": 107.26}, "sites": [["Cs", "2e", 0.2134, 0.25, 0.4347], ["Ca", "2e", 0.2913, 0.25, 0.957], ["V", "2e", 0.7486, 0.25, 0.8501], ["O", "2e", 0.9235, 0.25, 0.7106], ["O", "2e", 0.9442, 0.25, 0.0554], ["O", "4f", 0.4425, 0.5232, 0.1728]], "relaxed_in": "r²SCAN", "starting_structure": "a calculated one from the Alexandria database"}, "values": {"bulk_modulus_GPa": null, "shear_modulus_GPa": null, "young_modulus_GPa": null, "poisson_ratio": null, "elastically_stable": false, "elastic_constants_GPa": {"C11": 87.8, "C12": 12.9, "C13": 18.7, "C22": 49.3, "C23": 15.9, "C33": 58.7, "C44": 8.1, "C55": 12.2, "C66": -2.9, "C15": -10.9, "C25": -1.2, "C35": -2.8, "C46": -2.5}, "density_g_per_cm3": 3.65}, "ground_state": {"method": "r²SCAN", "program": "dft", "energy_above_hull_meV_per_atom": 0, "magnetic_order": "none"}, "notes_on_the_results": {"notes": ["The crystal is mechanically unstable, and has no moduli: a strain in the proportions ε₄ = 0.2, ε₆ = 1 lowers its energy."]}, "run_times": {"this_property": ["r²SCAN relaxation in a fixed cell for the elastic constants, 9 runs (14 atoms, 72 k-points): from 11 s to 21 s (both of those: 5 steps) on 16 vCPUs (Intel Xeon), summing to 2.4 min."]}}